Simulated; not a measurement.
{"formula": "Y2FeIn", "space_group": "P4/mmm", "property": "relaxed structure and formation energy", "method": {"name": "r²SCAN", "program": "dft", "known_error": "On magnetic metals in our tests, it missed measured formation enthalpies by 0.08 eV per atom and volumes by 2% on average. Its competing phases and elements may have used any of our builds. Put on one zero, their energies agreed within 0.13 meV per atom in nine of ten, but about one magnetic run in fifty ended in another state."}, "notes": ["A learned potential took the relaxation's first steps, and DFT finished it. No distortion of lower symmetry was looked for, except any that an order of spins or orbitals brings, so the crystal may be unstable against one.", "The hull is built from a list of measured and predicted phases of these elements, in the same method. Most of those were relaxed by a learned potential and then loosely by DFT, which in a few left the potential's cell as it was.", "In our tests the cohesive energies of 22 transition metals missed by 0.4 eV per atom on average, and a compound carries its elements' errors in proportion.", "The states at the Fermi level are averaged over about 0.1 eV.", "The formation energy is relative to hcp Y (ferromagnetic in r²SCAN, unlike the real metal; the moments lower that metal by about 40 meV per Y atom), ferromagnetic bcc Fe and tetragonal In.", "Our list of phases has no other structure of this formula, so none was compared.", "r²SCAN puts the magnetic metals Cr, Fe and Co too low in energy beside many of their compounds, so one that has been made can seem unstable, most of all where that element is among its competing phases. In our tests, the formation energies of CoSb, Co₂P, Zr₂Co, HfCo₂, FeGe, FeSi and Cr₃Si lay about 0.1 to 0.2 eV per atom above measured ones, but those of Pt's alloys with Cr or Fe (CrPt₃, FePt, FePt₃ and Fe₃Pt) lay about as far below.", "r²SCAN can give a metal moments that are too large, or that the real one lacks, and can choose the wrong order."], "structure": {"cell": {"a": 3.54, "c": 7.658}, "sites": [["Y", "2g", 0, 0, 0.2255], ["Fe", "1c", 0.5, 0.5, 0], ["In", "1d", 0.5, 0.5, 0.5]], "relaxed_in": "r²SCAN", "before_relaxation": {"source": "a guess, made by putting other elements into a structure that a learned potential had relaxed, and scaling its cell", "space_group": "P4/mmm", "cell": {"a": 3.494, "c": 7.635}, "sites": [["Y", "2g", 0, 0, 0.2137], ["Fe", "1c", 0.5, 0.5, 0], ["In", "1d", 0.5, 0.5, 0.5]]}}, "values": {"formation_energy_eV_per_atom": -0.216, "energy_above_hull_meV_per_atom": 168, "cohesive_energy_eV_per_atom": 4.04, "band_gap_eV": 0.0, "states_at_fermi_level_per_eV_per_atom": 0.69, "unenhanced_sommerfeld_coefficient_mJ_per_K2_per_mol_of_atoms": 1.62, "density_g_per_cm3": 6.03, "volume_Å3_per_atom": 24.0, "magnetic_order": "ferromagnetic", "kind_of_order_is_decided_in_this_method": true, "net_moment_μB_per_formula_unit": 1.94, "dimensions_of_bonding": 3, "is_polar": false, "nearest_neighbours_Å": {"Y–Fe": 3.04, "Y–In": 3.27}, "neighbours": {"Y": "4 Fe at 3.04 Å, 4 In at 3.27 Å and 5 Y (1 at 3.45 and 4 at 3.54 Å)", "Fe": "8 Y at 3.04 Å [cube]", "In": "8 Y at 3.27 Å and 4 In at 3.54 Å"}, "shortest_distances_of_other_pairs_Å": {"Fe–Fe": 3.54, "Fe–In": 3.83}, "lowest_mixture_of_other_formulas": [{"formula": "Y3In2", "space_group": "I4/mcm", "share_of_atoms": 0.385, "formation_energy_eV_per_atom": -0.592, "structure_is_by_analogy": true}, {"formula": "Y6Fe13In", "space_group": "I4/mcm", "share_of_atoms": 0.385, "formation_energy_eV_per_atom": -0.111, "structure_is_by_analogy": true}, {"formula": "Y2In", "space_group": "P6_3/mmc", "share_of_atoms": 0.231, "formation_energy_eV_per_atom": -0.495, "structure_is_from": "the Materials Project"}], "energy_above_that_mixture_meV_per_atom": 168}, "run_times": {"relaxation_and_ground_state": ["The learned potential PET-OMat, first guess at the structure, which DFT may not use (4 atoms): 10 s on 4 vCPUs (AMD EPYC).", "r²SCAN single point, 2 runs (spin-polarised): 9 s (4 atoms, 100 k-points) and 3.0 min (8 atoms, 256 k-points, light settings) on 4 vCPUs (AMD EPYC).", "r²SCAN relaxation, with its SCF unconverged (4 atoms, 384 k-points, spin-polarised, 1 step): 85 s on 4 vCPUs (AMD EPYC).", "r²SCAN relaxation (4 atoms, 384 k-points, spin-polarised, 6 steps): 93 s on 16 vCPUs (AMD EPYC).", "r²SCAN single point, 7 runs (light settings): from 6 s (4 atoms, 486 k-points) to 28 s (8 atoms, 256 k-points, spin-polarised) on 4 vCPUs (AMD EPYC), summing to 91 s.", "r²SCAN single point, 5 runs (spin-polarised): from 11 s (16 atoms, 128 k-points, light settings) to 46 s (16 atoms, 676 k-points) on 16 vCPUs (AMD EPYC), summing to 1.9 min.", "r²SCAN relaxation, 5 runs (spin-polarised): from 22 s (4 atoms, 2,028 k-points, 5 steps) to 62 s (16 atoms, 676 k-points, 5 steps) on 16 vCPUs (AMD EPYC), summing to 2.7 min.", "r²SCAN single point with band energies (4 atoms, 2,704 k-points, bands at 214 k-points, spin-polarised): 19 s on 16 vCPUs (AMD EPYC).", "Together these used 2.1 vCPU-hours."]}}